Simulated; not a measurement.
{"formula": "Sc6TiS8", "space_group": "Fm-3m", "property": "magnetic moments under pressure", "method": {"name": "r²SCAN, from cells of slightly less and more volume with the shape and atoms relaxed, at 0 K", "program": "dft", "known_error": "In our tests of r²SCAN on three strongly magnetic metals, the net moment's fall with pressure was within 12% of the measured one in two of them, but three times too small in YFe₂, and in 29 crystals whose d ln m/d ln V was 1 or more, another meta-GGA found no magnetic order in half, and typically differed by a factor of two in the rest."}, "notes": ["The remaining notes are on the crystal's structure and ground state.", "Without a U, r²SCAN can turn an insulating sulfide or selenide with moments into a metal, as r²SCAN did GaV₄S₈ in our tests, though most such metals had no gap in HSE06 either.", "r²SCAN can give a metal moments that are too large, or that the real one lacks, and can choose the wrong order."], "values": {"log_moment_slope_with_log_volume": 0.33, "hydrostatic_bulk_modulus_GPa": 95.0}, "structure": {"cell": {"a": 10.346}, "sites": [["Sc", "24d", 0, 0.25, 0.25], ["Ti", "4a", 0, 0, 0], ["S", "8c", 0.25, 0.25, 0.25], ["S", "24e", 0.2478, 0, 0]], "relaxed_in": "r²SCAN", "starting_structure": "a calculated one from the Alexandria database"}, "ground_state": {"method": "r²SCAN", "program": "dft", "energy_above_hull_meV_per_atom": 22, "magnetic_order": "antiferromagnetic"}, "notes_on_the_results": {"notes": ["With 2% less and more volume (steps of 0.02 in ln V), and the shape and atoms relaxed, in the same magnetic order, the pressure changes by +1.98 and −1.82 GPa, which is a bulk modulus of 95.0 GPa.", "The integral of the spin density's size, which is 0.14 μB per atom, changes by −0.82% when squeezed and by +0.50% when stretched, so d ln m/d ln V is 0.33."]}, "run_times": {"this_property": ["r²SCAN relaxation in a fixed cell, 5 runs (30 atoms, 245 k-points, spin-polarised): from 36 s (1 step) to 4.2 min (3 steps) on 16 vCPUs, summing to 9.3 min."]}}